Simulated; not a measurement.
{"material": "Pm-3m NbIr₃(100) on Cmcm ScGe(010)", "family": "joints between two conductors", "design": {"substrate": "ScGe", "film": "NbIr3", "fit": 1}, "method": "One abrupt interface between two stoichiometric slabs in vacuum, at 0 K, with the film strained to the substrate. Each crystal was relaxed beforehand in r²SCAN+rVV10 in VASP. The learned potential PET-MAD ranked its faces and endings, and with D3 chose the arrangement, and but for a ferromagnet set the film's thinning and inner displacements and each slab's far face, which DFT holds as they are. r²SCAN+rVV10 in our DFT code (PAW, 480 eV, dipole correction) relaxed up to 6 Å on each side of the interface, and the same atoms of each slab alone, for up to three pairs of endings. The values are those of the pair with the highest work of separation less what its two cuts cost in the potential.", "check_against_measurements": {"summary": "The works were compared with published values for 30 pairs. The 6 pairs of solid elements, whose values rest on estimated surface energies, were 0.27 J/m² off (root mean square), but the 24 of a metal on a carbide, nitride or boride, mostly measured as liquid drops and then raised by 28% (the median by which the solid metals' calculated surface energies exceed their liquids' measured surface tensions), were 1.3 J/m² too high on average, and their differences hardly beat predicting none (1.15 against 1.26 J/m²). The work functions of 41 faces, nearly all of elements, were 0.31 eV off, and 0.11 eV too low on average. Works between other compounds, and the distance, are unchecked. About a fifth of the library was added after this comparison: most of its magnets, ordered alloys and semimetals, every crystal of over 24 atoms, and those with Pr, Nd or a noble gas.", "properties": {"work of separation": {"bar": "missed, with an error in a change of 1.18 J/m², against a bar of 0.45 and 1.44 for predicting no change", "least_change_taken_as_resolved": "1.45 J/m²"}, "contact potential": {"bar": "missed, with an error in a change of 0.41 eV, against a bar of 0.30 and 0.82 for predicting no change", "least_change_taken_as_resolved": "0.45 eV"}}}, "known_limit": "Where a line on other endings gives only their values, their warnings weren't printed. Such an ending may have a field, charge in its bands, next to no gap or rearranged atoms, as about half of those in a test of junctions did.", "warnings": ["Nothing tests whether the two crystals would react, or whether this interface could be grown. Other faces, endings or oxygen contents can give very different values."], "substrate": {"formula": "ScGe", "space_group": "Cmcm", "lattice_lengths_A": [4.009, 10.064, 3.758], "face": "(010)", "cells_in_the_ending": 1, "outer_planes_before_relaxing": "Sc, Ge at 0.5 Å, Ge at 2.3 Å, Sc at 2.7 Å", "bare_work_function_eV": 2.89}, "film": {"formula": "NbIr3", "space_group": "Pm-3m", "lattice_lengths_A": [3.888, 3.888, 3.888], "face": "(100)", "cells_in_the_ending": 1, "outer_planes_before_relaxing": "Ir₂, NbIr at 1.9 Å", "bare_work_function_eV": 5.03}, "fit": "1 cell of NbIr₃(100) on 1 of ScGe(010), with [001] along [001], in 15.1 Å² and 24 atoms; the film is strained by +3.1% and −3.3% in the plane and +0.3% along its normal", "values": {"work_of_separation_J_per_m2": 4.63, "shortest_distance_across_A": 2.56, "contact_potential_eV": 2.13}, "standard_errors": {}, "definitions": {"work_of_separation_J_per_m2": "The energy to part the interface into two relaxed slabs, with the film still strained.", "shortest_distance_across_A": "The shortest distance between an atom of the substrate and one of the film.", "contact_potential_eV": "The film's work function less the substrate's, on the bare faces that join."}, "search": ["the learned potential PET-MAD, with D3's dispersion, relaxed 32 placings of 2 pairs of endings, and has a work of separation of 4.96 J/m² for this one", "ScGe ends, before relaxing and in one cell of its face, in Sc, Ge at 0.5 Å, Ge at 2.3 Å, Sc at 2.7 Å", "NbIr₃ ends, before relaxing and in one cell of its face, in Ir₂, NbIr at 1.9 Å"], "other_endings": ["in the same DFT with NbIr₃ ending in NbIr, Ir₂ at 1.9 Å, which ranks 0.64 J/m² behind: contact potential +2.16 eV and work of separation 3.97 J/m²"], "bonding": "shortest distance across 2.56 Å (Ir–Ge, the film's atom first); contacts within 1.17 times their covalent radii and 0.7 Å of both atoms' shortest: Ir–Ge 26.6 per nm² at 2.56–2.68 Å, Ir–Sc 26.6 per nm² at 2.77–2.82 Å", "structure": {"cell_A": [[3.758, 0.0, 0.0], [0.0, 4.009, 0.0], [0.0, 0.0, 38.4]], "symbols": "Sc Ge Ge Sc Sc Ge Ge Sc Sc Ge Ge Sc Nb Ir Ir Ir Nb Ir Ir Ir Nb Ir Ir Ir", "substrate_atoms": 12, "positions_from_the_learned_potential_A": [[2.81, 0.0, 7.11], [0.93, 2.01, 7.34], [2.81, 2.0, 9.24], [0.93, 0.0, 9.71], [2.82, 2.0, 11.98], [0.94, 0.0, 12.46], [2.82, 4.01, 14.26], [0.94, 2.0, 14.73], [2.82, 0.0, 17.04], [0.94, 2.01, 17.47], [2.82, 2.0, 19.79], [0.94, 4.0, 19.64], [0.94, 4.0, 31.29], [2.82, 1.99, 31.28], [2.81, 4.0, 29.39], [0.94, 1.99, 29.41], [0.94, 4.0, 27.39], [2.82, 1.99, 27.44], [2.81, 4.0, 25.49], [0.94, 1.99, 25.49], [0.94, 4.0, 23.53], [2.82, 1.99, 23.51], [2.82, 4.0, 21.65], [0.94, 1.99, 21.58]], "relaxed_positions_A": [[2.81, 0.0, 7.11], [0.93, 2.01, 7.34], [2.81, 2.0, 9.24], [0.93, 0.0, 9.71], [2.82, 2.0, 11.98], [0.94, 0.0, 12.46], [2.82, 4.01, 14.26], [0.94, 2.0, 14.73], [2.82, 0.0, 17.01], [0.94, 2.01, 17.48], [2.82, 2.0, 19.87], [0.94, 4.0, 19.63], [0.94, 4.0, 31.33], [2.82, 1.99, 31.32], [2.82, 4.0, 29.43], [0.94, 1.99, 29.45], [0.94, 4.0, 27.42], [2.82, 1.99, 27.47], [2.82, 4.0, 25.51], [0.94, 1.99, 25.52], [0.94, 4.0, 23.54], [2.82, 2.0, 23.54], [2.82, 4.0, 21.66], [0.94, 2.0, 21.61]], "largest_force_eV_per_A": 0.023}, "run_times": ["structure search with the learned potential PET-MAD and D3 (24 atoms): 126 s on 16 vCPUs (Intel Xeon).", "r²SCAN+rVV10 relaxation of a slab in our DFT code, 5 runs (12 to 24 atoms): 13 to 50 s each on 16 vCPUs (AMD EPYC, Intel Xeon).", "r²SCAN+rVV10 single point of a slab in our DFT code, 5 runs (12 to 24 atoms): 12 to 52 s each on 16 vCPUs (AMD EPYC, Intel Xeon)."]}